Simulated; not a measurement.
{"formula": "In7Ga", "space_group": "Fm-3m", "property": "relaxed structure and formation energy", "method": {"name": "r²SCAN", "program": "dft", "known_error": "On alloys and other crystals with few anions or none in our tests, it missed measured formation enthalpies by 0.05 eV per atom and volumes by 1.5% on average. Its competing phases and elements may have used any of our builds. Put on one zero, their energies agreed within 0.13 meV per atom in nine of ten, but about one magnetic run in fifty ended in another state."}, "notes": ["A learned potential took the relaxation's first steps, and DFT finished it. No distortion of lower symmetry was looked for, except any that an order of spins or orbitals brings, so the crystal may be unstable against one.", "The hull is built from a list of measured and predicted phases of these elements, in the same method. Most of those were relaxed by a learned potential and then loosely by DFT, which in a few left the potential's cell as it was.", "A label such as In1 counts that element's sites, in the structure's order.", "The formation energy is relative to tetragonal In and α-Ga.", "Our list of phases has no other structure of this formula, so none was compared."], "caution": "Some of these results are doubtful; see the notes after them.", "values": {"formation_energy_eV_per_atom": 0.033, "energy_above_hull_meV_per_atom": 50, "cohesive_energy_eV_per_atom": 2.42, "band_gap_eV": 0.0, "states_at_fermi_level_per_eV_per_atom": null, "unenhanced_sommerfeld_coefficient_mJ_per_K2_per_mol_of_atoms": null, "density_g_per_cm3": 7.18, "volume_Å3_per_atom": 25.25, "magnetic_order": "none", "dimensions_of_bonding": 3, "is_polar": false, "nearest_neighbours_Å": {"In–Ga": 3.29, "In–In": 3.29}, "neighbours": {"In1": "12 In at 3.29 Å [cuboctahedron]", "In2": "10 In at 3.29 Å and 2 Ga at 3.29 Å [cuboctahedron]", "Ga": "12 In at 3.29 Å [cuboctahedron]"}, "lowest_mixture_of_other_formulas": [{"formula": "In", "space_group": "Cmce", "share_of_atoms": 0.875, "formation_energy_eV_per_atom": -0.019, "lies_below_the_elements_reference": true, "structure_is_by_analogy": true}, {"formula": "Ga", "share_of_atoms": 0.125}], "energy_above_that_mixture_meV_per_atom": 50}, "structure": {"cell": {"a": 9.314}, "sites": [["In", "4a", 0, 0, 0], ["In", "24d", 0, 0.25, 0.25], ["Ga", "4b", 0.5, 0.5, 0.5]], "relaxed_in": "r²SCAN", "before_relaxation": {"source": "a calculated one from the Alexandria database", "space_group": "Fm-3m", "cell": {"a": 9.427}, "sites": [["In", "4a", 0, 0, 0], ["In", "24d", 0, 0.25, 0.25], ["Ga", "4b", 0.5, 0.5, 0.5]]}}, "notes_on_the_results": {"notes": ["In a separate calculation of its elastic constants at 0 K, a strain lowered the structure's energy, so it came out mechanically unstable. These values are for it undistorted.", "The relaxed crystal is itself among the listed phases, one from Alexandria.", "No moments survive from a start with parallel spins.", "No value is given for the states at the Fermi level or the Sommerfeld coefficient, since the k-mesh may be too coarse for them."]}, "run_times": {"relaxation_and_ground_state": ["The learned potential PET-MAD, first guess at the structure, which DFT may not use (8 atoms): 13 s on 4 vCPUs (AMD EPYC).", "r²SCAN single point, 3 runs (8 atoms): from 7 s (6×6×6 k-mesh, light settings) to 8 s (6×6×6 k-mesh, spin-polarised, light settings) on 4 vCPUs (AMD EPYC), summing to 23 s.", "r²SCAN relaxation, 2 runs (8 atoms, 4 steps): 10 s (6×6×6 k-mesh) and 17 s (432 k-points) on 4 vCPUs (AMD EPYC).", "r²SCAN single point with band energies (8 atoms, 6×6×6 k-mesh, bands at 45 k-points): 11 s on 4 vCPUs (AMD EPYC).", "Together these used 4.9 vCPU-minutes."]}}